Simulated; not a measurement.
{"formula": "BaSrBiSbO6", "space_group": "P-1", "property": "relaxed structure and formation energy", "method": {"name": "r²SCAN", "program": "dft", "known_error": "On oxides and halides in our tests, it missed measured formation enthalpies by 0.07 eV per atom and volumes by 1% on average. Its competing phases and elements may have used any of our builds. Put on one zero, their energies agreed within 0.13 meV per atom in nine of ten, but about one magnetic run in fifty ended in another state."}, "notes": ["A learned potential took the relaxation's first steps, and DFT finished it. No distortion of lower symmetry was looked for, except any that an order of spins or orbitals brings, so the crystal may be unstable against one.", "The values with spin–orbit coupling rest on a further run, with no atom moved. All the others leave it out. In our tests on four compounds of Pb, formation energies lay 0.12 eV per atom below measured enthalpies on average without the coupling, and 0.03 below with it.", "The hull is built from a list of measured and predicted phases of these elements, in the same method. Most of those were relaxed by a learned potential and then loosely by DFT, which in a few left the potential's cell as it was.", "Without spin–orbit coupling, which lowers free atoms of Tl, Pb, Bi and Po, the cohesive energy is too high.", "A label such as Bi1 counts that element's sites, in the structure's order.", "The relaxed crystal is itself among the listed phases, one from the Materials Project.", "With spin–orbit coupling a gap in r²SCAN is usually too narrow, so it needn't be nearer the real one than the gap without."], "structure": {"cell": {"a": 5.999, "b": 6.007, "c": 8.468, "alpha": 89.58, "beta": 89.41, "gamma": 89.85}, "sites": [["Ba", "2i", 0.0041, 0.5198, 0.2505], ["Sr", "2i", 0.4905, 0.0302, 0.2476], ["Bi", "1a", 0, 0, 0], ["Bi", "1h", 0.5, 0.5, 0.5], ["Sb", "1b", 0, 0, 0.5], ["Sb", "1e", 0.5, 0.5, 0], ["O", "2i", 0.0861, 0.9965, 0.7289], ["O", "2i", 0.2075, 0.2542, 0.462], ["O", "2i", 0.2378, 0.299, 0.0275], ["O", "2i", 0.2557, 0.7955, 0.4502], ["O", "2i", 0.3098, 0.7691, 0.0454], ["O", "2i", 0.439, 0.5389, 0.77]], "relaxed_in": "r²SCAN", "before_relaxation": {"source": "a calculated one from the Alexandria database", "space_group": "P-1", "cell": {"a": 6.052, "b": 6.077, "c": 8.564, "alpha": 89.68, "beta": 89.48, "gamma": 89.86}, "sites": [["Ba", "2i", 0.0051, 0.5231, 0.2502], ["Sr", "2i", 0.4907, 0.0319, 0.2481], ["Bi", "1a", 0, 0, 0], ["Bi", "1h", 0.5, 0.5, 0.5], ["Sb", "1b", 0, 0, 0.5], ["Sb", "1e", 0.5, 0.5, 0], ["O", "2i", 0.0877, 0.9983, 0.7296], ["O", "2i", 0.2052, 0.2576, 0.4622], ["O", "2i", 0.2355, 0.2998, 0.0273], ["O", "2i", 0.26, 0.7984, 0.4494], ["O", "2i", 0.3106, 0.7707, 0.0475], ["O", "2i", 0.4379, 0.5423, 0.7694]]}}, "values": {"formation_energy_eV_per_atom": -2.224, "energy_above_hull_meV_per_atom": 19, "cohesive_energy_eV_per_atom": 4.79, "band_gap_eV": 2.35, "gap_is_direct": false, "least_direct_gap_eV": 3.2, "density_g_per_cm3": 7.09, "volume_Å3_per_atom": 15.26, "magnetic_order": "none", "formation_energy_with_spin_orbit_eV_per_atom": -2.168, "band_gap_with_spin_orbit_eV": 2.03, "least_direct_gap_with_spin_orbit_eV": 2.58, "dimensions_of_bonding": 3, "is_polar": false, "nearest_neighbours_Å": {"Sb–O": 2.0, "Bi–O": 2.31, "Sr–O": 2.55, "Ba–O": 2.69}, "neighbours": {"Ba": "9 O at 2.69 to 3.15 Å [1 more O at 3.36 Å]", "Sr": "8 O at 2.55 to 3.18 Å [4 more O at 3.45 to 3.50 Å]", "Bi1 and Bi2": "6 O at 2.31 to 2.35 Å [BiO₆ octahedron, angles 85 to 95°]", "Sb1 and Sb2": "6 O at 2.00 to 2.01 Å [SbO₆ octahedron]", "O1": "1 Sb at 2.01 Å, 1 Bi at 2.35 Å, 1 Sr at 2.55 Å and 2 Ba at 2.96 and 3.15 Å", "O2": "1 Sb at 2.00 Å, 1 Bi at 2.32 Å (Sb–O–Bi 160°), 2 Ba at 2.69 and 3.06 Å and 1 Sr at 2.82 Å", "O3": "1 Sb at 2.00 Å, 1 Bi at 2.31 Å (Sb–O–Bi 161°), 2 Ba at 2.70 and 2.98 Å and 1 Sr at 2.89 Å", "O4 and O5": "1 Sb at 2.01 Å, 1 Bi at 2.34 to 2.35 Å, 2 Sr (1 at 2.58 to 2.62 and 1 at 2.99 to 3.18 Å) and 1 Ba at 2.83 to 2.92 Å", "O6": "1 Sb at 2.00 Å, 1 Bi at 2.32 Å (Sb–O–Bi 157°), 1 Sr at 2.63 Å and 1 Ba at 2.69 Å"}, "shortest_distances_of_other_pairs_Å": {"Sr–Sb": 3.5, "Sr–Bi": 3.55, "Ba–Bi": 3.57, "Ba–Sb": 3.59}, "lowest_mixture_of_other_formulas": [{"formula": "Ba3SrSb2O9", "space_group": "P-1", "share_of_atoms": 0.3, "formation_energy_eV_per_atom": -2.54, "structure_is_from": "the Materials Project"}, {"formula": "SrBi2O4", "space_group": "C2/m", "share_of_atoms": 0.28, "formation_energy_eV_per_atom": -1.855, "structure_is_from": "the Materials Project"}, {"formula": "Sr2Sb2O7", "space_group": "Imma", "share_of_atoms": 0.22, "formation_energy_eV_per_atom": -2.335, "structure_is_from": "the Materials Project"}, {"formula": "Ba2BiSbO6", "space_group": "C2/m", "share_of_atoms": 0.2, "formation_energy_eV_per_atom": -2.236, "structure_is_from": "the Materials Project"}], "energy_above_that_mixture_meV_per_atom": 19}, "notes_on_the_results": {"notes": ["Through its 9 O, Ba shares faces with 1 Bi and 1 Sb, edges with 2 Ba, 3 Sr, 3 Bi and 3 Sb, and corners with 2 Ba and 5 Sr. Through its 8 O, Sr shares faces with 1 Bi and 1 Sb, edges with 3 Ba, 2 Sr, 2 Bi and 2 Sb, and corners with 5 Ba, 1 Bi and 1 Sb. Through its 6 O, Bi1 shares faces with 2 Ba, edges with 2 Ba and 4 Sr, and corners with 6 Sb. Through its 6 O, Bi2 shares faces with 2 Sr, edges with 4 Ba, and corners with 2 Sr and 6 Sb. Through its 6 O, Sb1 shares faces with 2 Ba, edges with 2 Ba and 4 Sr, and corners with 6 Bi. Through its 6 O, Sb2 shares faces with 2 Sr, edges with 4 Ba, and corners with 2 Sr and 6 Bi.", "The formation energy is relative to bcc Ba, fcc Sr (ferromagnetic in r²SCAN, unlike the real metal; the moments lower that metal by about 8 meV per Sr atom), rhombohedral Bi, rhombohedral Sb and O₂ molecules.", "Another structure of this formula, one from the Materials Project in space group R3, lies 3 meV per atom above the crystal, which counts as a tie, and has nearly the same volume.", "No moments survive from a start with parallel spins.", "The band gap is indirect, from the zone-boundary point k = (0.5, 0.5, 0) to the zone-boundary point k = (0.5, 0, 0.5). The least direct gap lies at the zone-boundary point k = (0, 0.5, 0.5). Here k is in the reciprocal axes of the conventional cell.", "Without spin–orbit coupling, a wide gap in r²SCAN of an oxide of Bi is typically within about 10% of the measured edge of absorption."]}, "run_times": {"relaxation_and_ground_state": ["The learned potential PET-MAD, first guess at the structure, which DFT may not use (20 atoms): 10 s on 4 vCPUs (AMD EPYC).", "r²SCAN single point, 2 runs (20 atoms): 8 s (36 k-points, spin-polarised) and 14 s (120 k-points) on 16 vCPUs (AMD EPYC).", "r²SCAN single point (20 atoms, 24 k-points): 15 s on 4 vCPUs (AMD EPYC).", "r²SCAN relaxation (20 atoms, 36 k-points, 6 steps): 14 s on 16 vCPUs (AMD EPYC).", "r²SCAN single point with band energies, 2 runs (20 atoms, 36 k-points): 13 s (bands at 66 k-points) and 19 s (bands at 132 k-points) on 16 vCPUs (AMD EPYC).", "r²SCAN+SOC single point with band energies, 2 runs (20 atoms, 24 k-points): 19 s (bands at 12 k-points) and 19 s (with a search for the band edges over many further k-points) on 16 vCPUs (AMD EPYC).", "Together these used 30 vCPU-minutes."]}}